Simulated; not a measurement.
{"formula": "NbRh3", "space_group": "Pm-3m", "property": "orbital make-up of the electronic states", "method": {"name": "r²SCAN, with Löwdin's projections of the states", "program": "our DFT code", "known_error": "In our tests on 61 crystals, our DFT code and VASP agreed within 0.05 eV on a centre and 1 point on a share nine times in ten, but another choice of orbitals often changes a share by 10 to 60% of itself, and typically moves a centre by 0.1 eV, or by 0.3 for an early metal's d and 0.7 for a metal's p."}, "notes": ["Our DFT code projects the states on free atoms' orbitals, made orthogonal by Löwdin's method, and our own script averages over energy, so counts and shares are approximate.", "A shell's centre is the mean energy of the middle 80% of its filled states, over all its element's atoms, and its marks are the means around their 10% and 90% points. Its count includes its share of the bonds, so a formally empty shell has one too.", "Energies are from the Fermi level, and states are counted down to −12 eV, or −17 for Nb 4d. A shell may have gaps between its marks, so its centre is a mean and needn't be a level. Weight in a distant band can pull a mark far out, and the centre too.", "Densities of states are of both spins, and are converged to about 5%, except beside narrow peaks and in dips. Those at the Fermi level are averaged over about 0.1 eV, so beside a steep edge they take in its tail.", "The rest of the states lies in shells that aren't named, such as most elements' outer s, or in no orbital, as between the atoms. Most metals' empty p shells aren't projected on, so their neighbours' counts and shares take in part of that weight.", "The remaining notes are on the crystal's structure and ground state.", "A real form can lie above another if it is made at high pressure or temperature. DFT can also misrank two forms, as r²SCAN puts rutile above anatase, and hcp Co above bcc."], "caution": "The crystal's structure or ground state is in some doubt; see the notes after the results.", "values": {"filled_shells": {"Nb 4d": {"electrons_per_atom": 4.0, "centre_eV": -3.27, "lower_mark_eV": -5.4, "upper_mark_eV": -0.9}, "Rh 4d": {"electrons_per_atom": 8.2, "centre_eV": -3.06, "lower_mark_eV": -5.2, "upper_mark_eV": -1.0}}, "states_at_the_fermi_level_per_eV_per_atom": 0.5, "mean_states_per_eV_per_atom_in_ranges_from_the_fermi_level": {"−1.5 to 0 eV": 0.98, "−0.3 to 0 eV": 0.52, "0 to 0.3 eV": 0.56, "0 to 1.5 eV": 0.74}, "shares_at_the_fermi_level_percent": {"Rh 4d": 77, "Nb 4d": 12, "the rest": 10}, "states_at_the_fermi_level_per_eV_per_atom_of_its_element": {"Nb 4d": 0.25, "Rh 4d": 0.52}}, "structure": {"cell": {"a": 3.866}, "sites": [["Nb", "1a", 0, 0, 0], ["Rh", "3c", 0, 0.5, 0.5]], "relaxed_in": "r²SCAN", "starting_structure": "a measured one from the Crystallography Open Database"}, "ground_state": {"method": "r²SCAN", "program": "our DFT code", "energy_above_hull_meV_per_atom": 7, "magnetic_order": "none"}, "notes_on_the_results": {"notes": ["Within 1.5 eV of the Fermi level the density of states, per eV and atom and averaged over about 0.1 eV, is highest (1.61) at the lower end of that range. Within 1.5 eV of the Fermi level it is lowest (0.26) at +0.90 eV.", "The remaining notes are on the crystal's structure and ground state.", "The crystal lies 7 meV per atom above another structure of this formula, one from the Materials Project in space group P6_3/mmc."]}, "run_times": {"this_property": ["Our DFT code, r²SCAN single point with density of states (4 atoms, 9×9×9 k-mesh, 17×17×17 k-mesh for the density of states): 4 s on 4 vCPUs (AMD EPYC)."]}}